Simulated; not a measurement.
{"formula": "InAs", "crystal": "InAs", "space_group": "F-43m", "property": "how much a point defect lowers the lattice thermal conductivity", "of": {"defect": "Au on In's site", "site": "4a (0, 0, 0)", "charge": 0, "unpaired_electrons": 2, "guest's_distance_from_that_site_in_r²SCAN_Å": 0.07, "masses_amu": {"Au": 197.0, "In": 114.8}, "1e20_per_cm3_as_percent_of_the_atoms": 0.29}, "series": ["Defects on In's site in InAs, at a charge of 0, as scatterers of heat", "Au on In's site in InAs, at each charge, as a scatterer of heat", "Au on In's site in different crystals, at a charge of 0, as a scatterer of heat"], "method": {"programs": "VASP 6.6.1 for the forces, phono3py 4.13 for three-phonon scattering and the Boltzmann equation, FourPhonon 1.3 for four-phonon scattering, and our own scripts for the sum over the three lowest branches, isotope scattering (by Tamura's formula), relaxations, force constants and T-matrix", "steps": ["The defect's spin and starting structure were taken from a separate search of ours in VASP, among several structures. By that search's energies in r²SCAN+rVV10, set against HSE06's band edges, this is its stable charge for Fermi levels from 0 to 0.35 eV above the valence-band top, in a gap of 0.43 eV.", "It was relaxed in r²SCAN in supercells of 64 and 216 sites, and from r²SCAN's structure in HSE06 and in PBEsol in 64, each at that method's own lattice constants, with its spin held. Since one k-point can distort a defect in the small supercell, r²SCAN relaxed it there with 4 symmetric ones, and the force that one alone then leaves was taken out of the other two methods' relaxations. Its distances and stretching constants are given for the large supercell in r²SCAN, and for the small one in the other two. ", "In each of those, force constants were calculated for the guest and its first neighbours, and for any far-moved or spin-bearing atoms and their neighbours, by moves of ±0.02 Å, with symmetry used for equivalent atoms. In r²SCAN's small supercell that was done for the nearest 17 atoms, out to about the second neighbours, and every method takes the outer ones' part from there. HSE06 and PBEsol take the change from the small supercell to the large one from r²SCAN. Further out, to about 12 Å, the change in the force constants comes from the defect's strain and the pure crystal's third-order constants.", "Each phonon's rate of scattering is the T-matrix's, which holds to all orders for one defect in an endless crystal (after Mingo and others, 2010). It's averaged over the defect's orientations, multiplied by the concentration, and added to the phonon's other rates. A rate that is given for a frequency is a weighted mean over the phonons within about 12% of it, each scaled to it as the fourth power (or within about 20% and as the square, for the pure crystal's). So near a sharp resonance it can be far from the rate at that very frequency. Mass and bonds interfere, so their separate parts don't add up to the whole. A resonance here is a frequency at which one scattering channel's phase shift rises through an odd multiple of π/2, where that channel scatters as strongly as it can. It may be sharp or very broad, and is counted only if the shift goes on by at least 0.1π before it falls back. The shifts are found with the crystal's spectrum smoothed over about 0.2% of its highest frequency, so a resonance that needs a sharper feature of that spectrum, such as a flat band's edge, isn't counted. In 200 tests on coarser grids of frequencies and wavevectors, 96% gave the same result within 3%. In the others the lowest resonance moved by up to 60%, or was found on only one grid.", "The pure crystal was relaxed in each method, at 0 K and with no thermal expansion. HSE06's was relaxed in r²SCAN with the hybrid's change in the forces and stress added, as found in a supercell of 64 atoms.", "Its harmonic force constants come from moving each atom by ±0.02 Å, in r²SCAN in a supercell of 216 atoms. HSE06's and PBEsol's are those, plus the method's own difference from r²SCAN in 64 atoms. Each supercell has one k-point, away from Γ, and a cutoff of 420 eV. The host's In has its d shell in the PAW core. The dipoles' long-range part has VASP's Born charges in PBEsol, and the electronic permittivity in HSE06 from our DFT code. It's multiplied by 1.01 in HSE06 and 0.86 in PBEsol, as fitted to their distant force constants.", "Its third- and fourth-order constants were fitted to the forces in small, randomly shaken supercells, in r²SCAN and in PBEsol. HSE06 has no fit of its own. It takes r²SCAN's, with the third order multiplied by 1.03, the ratio of the two methods' cubic forces in one shaken supercell.", "The conductivity is the lattice's alone, with three-phonon, four-phonon and natural isotope scattering, and is a mean over directions unless one is named. Relaxation times were summed over a mesh of 29,791 wavevectors, except in the three lowest branches, which our own script summed over 6,000 distinct ones that crowd towards Γ. There the three- and four-phonon rates are interpolated, with the three-phonon ones near Γ calculated on meshes two and four times as fine. For longer waves than were calculated, both are taken to fall as the square of the frequency. What the full solution of the Boltzmann equation adds to the relaxation times' result was taken from a mesh of 9,261 wavevectors, and the tunnelling between branches was added."], "known_error": "This method missed our pass mark against measurements at 300 K. For 11 impurities that give few free carriers, r²SCAN's added thermal resistivity is typically off by a factor of 1.6, either way, where the mark was 1.5. The worst three are off by 2.5 to 3, and the conductivity itself typically by 22%. Of 21 pairs of their samples that differ clearly, 15 are in the right order. A twelfth impurity gave no result. The change in the force constants is cut off beyond the nearest atoms, in every method alike. Against r²SCAN's own forces for a frozen sound wave, on ten dopants, that put the bonds' part of the scattering off by about 10% in the middle of the acoustic band, and by a typical factor of 1.5 (2.7 at worst) at the lowest frequencies tested, either way. Against published calculations of 12 defects, r²SCAN's added resistivity is within 40% for nine. For three shallow dopants it's about two to four times smaller than theirs, which we haven't explained."}, "results": {"r²SCAN": {"mean_conductivity_at_300_K_W_per_m_K": {"pure": 25.3, "1e17 per cm³": 25.1, "1e18 per cm³": 23.8, "1e19 per cm³": 18.2, "1e20 per cm³": 10.2, "1e21 per cm³": 4.44}, "defects_per_cm3_that_lower_it_by": {"a tenth": 1.8e+18, "half": 4.8e+19}, "with_1e20_defects_per_cm3": {"fall_at_300_K_percent": 60, "added_thermal_resistivity_at_300_K_m_K_per_kW": 59, "conductivity_at_300_K_with_part_of_the_scattering_W_per_m_K": {"the change of mass alone": 18.8, "the change of the bonds alone": 11.1}, "other_conductivities_W_per_m_K": {"at 200 K": {"pure": 42.9, "with_defects": 13.9}, "at 400 K": {"pure": 17.5, "with_defects": 8.05}, "at 600 K": {"pure": 10.3, "with_defects": 5.7}, "with boundaries that limit free paths to 20 nm, at 300 K": {"pure": 3.37, "with_defects": 2.34}, "with boundaries that limit free paths to 100 nm, at 300 K": {"pure": 7.73, "with_defects": 4.0}, "with boundaries that limit free paths to 1000 nm, at 300 K": {"pure": 16.4, "with_defects": 6.08}}, "below_which_half_of_the_heat_is_carried_by_relaxation_times_at_300_K": {"frequency_THz": {"pure": 1.1}, "free_path_nm": {"pure": 420}}, "mean_scattering_rates_of_phonons_at_300_K_per_ns": {"0.5 THz": {"by_the_defects": 1.7, "by_their_mass_alone": 0.037, "by_their_bonds_alone": 1.6, "in_the_pure_crystal": 2.8}, "1 THz": {"by_the_defects": 160, "by_their_mass_alone": 1.8, "by_their_bonds_alone": 110, "in_the_pure_crystal": 5.0}, "1.5 THz": {"by_the_defects": 58, "by_their_mass_alone": 22, "by_their_bonds_alone": 55, "in_the_pure_crystal": 29}, "2 THz": {"by_the_defects": 52, "by_their_mass_alone": 9.5, "by_their_bonds_alone": 49, "in_the_pure_crystal": 100}}}, "lowest_resonance": {"frequency_THz": 1.1}, "the_guest's_neighbours": [{"to": "1 As", "distance_Å": 2.51, "stretching_constant_eV_per_Å2": 4.5}, {"to": "3 As", "distance_Å": 2.55, "stretching_constant_eV_per_Å2": 3.4}], "In's_neighbours_in_the_pure_crystal": [{"to": "4 As", "distance_Å": 2.65, "stretching_constant_eV_per_Å2": 5.2}], "principal_stiffnesses_against_moving_that_atom_alone_eV_per_Å2": {"Au": [4.4, 4.4, 5.9], "In in the pure crystal": [8.2, 8.2, 8.2]}}, "HSE06": {"mean_conductivity_at_300_K_W_per_m_K": {"pure": 28.4, "1e17 per cm³": 28.1, "1e18 per cm³": 26.0, "1e19 per cm³": 19.0, "1e20 per cm³": 10.2, "1e21 per cm³": 4.24}, "defects_per_cm3_that_lower_it_by": {"a tenth": 1.2e+18, "half": 3.3e+19}, "with_1e20_defects_per_cm3": {"fall_at_300_K_percent": 64, "added_thermal_resistivity_at_300_K_m_K_per_kW": 63, "conductivity_at_300_K_with_part_of_the_scattering_W_per_m_K": {"the change of mass alone": 20.9, "the change of the bonds alone": 11.2}, "other_conductivities_W_per_m_K": {"at 200 K": {"pure": 47.7, "with_defects": 13.8}, "at 400 K": {"pure": 19.9, "with_defects": 8.15}, "at 600 K": {"pure": 11.9, "with_defects": 5.85}, "with boundaries that limit free paths to 20 nm, at 300 K": {"pure": 3.5, "with_defects": 2.38}, "with boundaries that limit free paths to 100 nm, at 300 K": {"pure": 8.21, "with_defects": 4.03}, "with boundaries that limit free paths to 1000 nm, at 300 K": {"pure": 18.0, "with_defects": 5.96}}, "below_which_half_of_the_heat_is_carried_by_relaxation_times_at_300_K": {"frequency_THz": {"pure": 1.1}, "free_path_nm": {"pure": 470}}, "mean_scattering_rates_of_phonons_at_300_K_per_ns": {"0.5 THz": {"by_the_defects": 2.1, "by_their_mass_alone": 0.032, "by_their_bonds_alone": 2.0, "in_the_pure_crystal": 2.5}, "1 THz": {"by_the_defects": 200, "by_their_mass_alone": 1.3, "by_their_bonds_alone": 170, "in_the_pure_crystal": 4.1}, "1.5 THz": {"by_the_defects": 64, "by_their_mass_alone": 25, "by_their_bonds_alone": 57, "in_the_pure_crystal": 23}, "2 THz": {"by_the_defects": 62, "by_their_mass_alone": 10, "by_their_bonds_alone": 60, "in_the_pure_crystal": 88}}}, "lowest_resonance": {"frequency_THz": 1.0}, "the_guest's_neighbours": [{"to": "1 As", "stretching_constant_eV_per_Å2": 4.0}, {"to": "3 As", "distance_Å": 2.55, "stretching_constant_eV_per_Å2": 3.3}], "In's_neighbours_in_the_pure_crystal": [{"to": "4 As", "distance_Å": 2.65, "stretching_constant_eV_per_Å2": 5.3}], "principal_stiffnesses_against_moving_that_atom_alone_eV_per_Å2": {"Au": [4.2, 4.2, 6.2], "In in the pure crystal": [8.4, 8.4, 8.4]}}, "PBEsol": {"mean_conductivity_at_300_K_W_per_m_K": {"pure": 21.6, "1e17 per cm³": 21.5, "1e18 per cm³": 20.9, "1e19 per cm³": 17.4, "1e20 per cm³": 10.3, "1e21 per cm³": 4.67}, "defects_per_cm3_that_lower_it_by": {"a tenth": 3.9e+18, "half": 8.5e+19}, "with_1e20_defects_per_cm3": {"fall_at_300_K_percent": 52, "added_thermal_resistivity_at_300_K_m_K_per_kW": 51, "conductivity_at_300_K_with_part_of_the_scattering_W_per_m_K": {"the change of mass alone": 16.5, "the change of the bonds alone": 11.3}, "other_conductivities_W_per_m_K": {"at 200 K": {"pure": 37.1, "with_defects": 14.3}, "at 400 K": {"pure": 14.6, "with_defects": 8.0}, "at 600 K": {"pure": 8.51, "with_defects": 5.54}, "with boundaries that limit free paths to 20 nm, at 300 K": {"pure": 3.21, "with_defects": 2.27}, "with boundaries that limit free paths to 100 nm, at 300 K": {"pure": 7.06, "with_defects": 3.92}, "with boundaries that limit free paths to 1000 nm, at 300 K": {"pure": 14.2, "with_defects": 6.25}}, "below_which_half_of_the_heat_is_carried_by_relaxation_times_at_300_K": {"frequency_THz": {"pure": 1.0}, "free_path_nm": {"pure": 360}}, "mean_scattering_rates_of_phonons_at_300_K_per_ns": {"0.5 THz": {"by_the_defects": 1.3, "by_their_mass_alone": 0.046, "by_their_bonds_alone": 1.2, "in_the_pure_crystal": 3.2}, "1 THz": {"by_the_defects": 81, "by_their_mass_alone": 3.0, "by_their_bonds_alone": 51, "in_the_pure_crystal": 7.5}, "1.5 THz": {"by_the_defects": 64, "by_their_mass_alone": 14, "by_their_bonds_alone": 62, "in_the_pure_crystal": 40}, "2 THz": {"by_the_defects": 44, "by_their_mass_alone": 9.8, "by_their_bonds_alone": 42, "in_the_pure_crystal": 110}}}, "lowest_resonance": {"frequency_THz": 1.1}, "the_guest's_neighbours": [{"to": "4 As", "distance_Å": 2.52, "stretching_constant_eV_per_Å2": 4.3}], "In's_neighbours_in_the_pure_crystal": [{"to": "4 As", "distance_Å": 2.65, "stretching_constant_eV_per_Å2": 5.2}], "principal_stiffnesses_against_moving_that_atom_alone_eV_per_Å2": {"Au": [5.4, 5.4, 6.5], "In in the pure crystal": [7.9, 7.9, 7.9]}}}, "structure": {"host": {"cell_in_Å": {"r²SCAN": {"a": 6.131}, "HSE06": {"a": 6.109}, "PBEsol": {"a": 6.123}}, "sites_in_r²SCAN": [["In", "4a", 0.0, 0.0, 0.0], ["As", "4c", 0.25, 0.25, 0.25]], "starting_structure": "a measured one from the Crystallography Open Database"}, "the_guest's_place_in_r²SCAN_as_fractions_of_the_cell": [0.994, 0.994, 0.006], "nearby_atoms_in_r²SCAN_in_Å_from_the_guest_with_x_along_a_and_y_in_the_plane_of_a_and_b": [["Au", 0.0, 0.0, 0.0], ["As", -1.45, -1.45, 1.45], ["As", 1.52, 1.52, 1.39], ["As", -1.38, 1.52, -1.52], ["As", 1.52, -1.38, -1.52], ["In", -3.02, -3.02, 0.01], ["In", -0.01, -3.02, 3.02], ["In", -3.02, -0.01, 3.02], ["In", -2.99, 0.05, -3.06], ["In", 3.06, 0.05, 2.99], ["In", 3.06, -2.99, -0.05], ["In", 0.05, -2.99, -3.06], ["In", -2.99, 3.06, -0.05], ["In", 0.05, 3.06, 2.99], ["In", 3.09, 3.09, -0.03], ["In", 0.03, 3.09, -3.09], ["In", 3.09, 0.03, -3.09]]}, "notes": {"on all the methods": ["These values are for this defect alone, spread at random, with no clusters or precipitates. The higher concentrations may be far more than the crystal can dissolve.", "Scattering by the defect's spin, or by its hopping between equivalent distortions, is left out.", "Spin–orbit coupling is left out.", "In r²SCAN, the added resistivity at 1e20 per cm³ changes by 2.3% without the finest mesh of wavevectors, by relaxation times, and by 9.9% if the second neighbours' own force constants come from the strain alone.", "In the small supercell, one k-point leaves a force of up to 0.18 eV/Å in r²SCAN on the structure that was relaxed with several. So the defect feels its periodic images strongly there, and the other methods' differences from r²SCAN are less sure.", "The pure crystal's band gap closes, or nearly so, at Γ in r²SCAN and PBEsol. The supercells' k-points avoid Γ, and have a gap.", "The pure crystal's own force constants and scattering rates were calculated once beforehand, in 125 core-hours, which the runs below leave out."], "on r²SCAN": ["Its highest filled level lies only 0.31 eV below the lowest empty one of that spin. The force constants are sensitive to that gap, and phonons may also scatter by exciting the electrons, which is left out."]}, "run_times": ["r²SCAN relaxation in VASP, 3 runs (64 to 216 atoms): 637 to 1,712 s each on 32 vCPUs (AMD EPYC, Intel Xeon).", "r²SCAN relaxation in VASP (64 atoms): 174 s on 16 vCPUs (Intel Xeon).", "r²SCAN force constants in VASP, 2 runs (64 atoms): 705 to 1,807 s each on 16 vCPUs (AMD EPYC, Intel Xeon).", "the change in the force constants, and the supercell's stability, 4 runs: 1 to 2 s each on 4 vCPUs (AMD EPYC, Intel Xeon).", "r²SCAN force constants in VASP, 3 runs (216 atoms): 4,054 to 6,028 s each on 32 vCPUs (AMD EPYC, Intel Xeon).", "the T-matrix, and the Boltzmann equation in phono3py, 3 runs: 416 to 458 s each on 16 vCPUs (AMD EPYC).", "the scattering's phase shifts, for any resonances, 3 runs: 90 to 123 s each on 16 vCPUs (AMD EPYC).", "HSE06 relaxation in VASP (64 atoms): 806 s on 32 vCPUs (AMD EPYC).", "HSE06 single point, with the orbitals' phases, in VASP (64 atoms): 353 s on 32 vCPUs (Intel Xeon).", "HSE06 force constants in VASP, 2 runs (64 atoms): 2,435 to 2,799 s each on 32 vCPUs (AMD EPYC).", "PBEsol relaxation in VASP, 3 runs (64 atoms): 100 to 595 s each on 16 vCPUs (AMD EPYC, Intel Xeon).", "PBEsol force constants in VASP (64 atoms): 703 s on 16 vCPUs (AMD EPYC)."]}